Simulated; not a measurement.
{"formula": "TeO2", "space_group": "P-1", "property": "electronic permittivity and Born charges", "method": {"name": "HSE06 perturbation theory, with the ions held, on the structure from r²SCAN+rVV10", "program": "dft", "known_error": "In our tests of HSE06 on 19 crystals without moments, the electronic permittivity was typically 2% from the measured one, and at worst 35% too low."}, "notes": ["Those differ slightly, which adds to the error of any difference between the runs, and can by itself fail a check.", "The indices and the reflectance, at normal incidence, hold well below the gap and above the vibrations, and the polarisability is by Clausius and Mossotti's relation. A single permittivity is a mean over directions, and the single index and the reflectance follow from the mean electronic permittivity. The principal indices are listed lowest first, and the birefringence is their spread.", "Tensors have x along a and y in the plane of a and b, and a Born tensor is that of the atom at its site's listed position, with a row for each direction of the field. An element's sites are numbered in the structure's order.", "The structure's stability wasn't tested in HSE06.", "The values leave out spin–orbit coupling.", "The remaining notes are on the crystal's structure and ground state.", "The gap in r²SCAN+rVV10 is typically 20 to 30% too narrow, by our tests."], "caution": "Some of these results are doubtful; see the notes after them.", "values": {"electronic_permittivity": 4.62, "refractive_index": 2.15, "principal_refractive_indices": [1.916, 2.219, 2.292], "birefringence": 0.375, "reflectance_below_the_gap": 0.133, "electronic_polarisability_Å3_per_formula_unit": 5.89, "electronic_permittivity_tensor": [[3.95, -0.17, 0.53], [-0.17, 4.94, 0.22], [0.53, 0.22, 4.95]], "born_charges_e": [{"site": "Te1", "mean": 4.09, "tensor": [[2.89, -0.65, 0.11], [-1.17, 4.79, 1.08], [-0.15, 0.22, 4.6]]}, {"site": "Te2", "mean": 4.89, "tensor": [[4.58, -0.41, 0.79], [-0.4, 5.35, -0.11], [1.05, 0.58, 4.74]]}, {"site": "Te3", "mean": 4.91, "tensor": [[3.21, 0.43, 1.6], [0.96, 5.49, 0.05], [1.57, 0.17, 6.03]]}, {"site": "O1", "mean": -2.32, "tensor": [[-1.75, -0.41, 0.3], [-0.33, -3.67, -0.75], [-0.06, -1.13, -1.53]]}, {"site": "O2", "mean": -2.61, "tensor": [[-1.67, 0.12, -0.84], [0.15, -4.1, -0.72], [-0.94, -1.19, -2.05]]}, {"site": "O3", "mean": -2.3, "tensor": [[-1.95, 0.29, 0.41], [1.08, -2.53, -0.92], [1.13, -0.24, -2.42]]}, {"site": "O4", "mean": -2.22, "tensor": [[-1.93, -0.51, -0.9], [-0.86, -1.87, -0.73], [-1.9, -0.71, -2.87]]}, {"site": "O5", "mean": -2.05, "tensor": [[-1.8, 0.54, 0.06], [0.61, -1.84, 0.49], [-0.4, 0.97, -2.51]]}, {"site": "O6", "mean": -2.39, "tensor": [[-1.58, 0.6, -1.53], [-0.03, -1.61, 1.62], [-0.31, 1.32, -3.98]]}]}, "measured": ["Measured on TeO2 (alpha, tetragonal paratellurite, P41212): electronic permittivity 5.38 (single crystal, along c, 300 K, FT-IR reflectance).", "Measured on TeO2 (phase not stated): refractive index 2.26 (single crystal, at 630 nm, anomalous Bragg diffraction geometry).", "Measured on TeO2 (P41212): refractive index 2.27 (at 633 nm).", "Measured on TeO2 (phase not stated): refractive index 2.35 (visible).", "Measured on TeO2 (tellurite, Pbca): size of the birefringence 0.35 (single crystal, at 671 nm)."], "structure": {"cell": {"a": 5.586, "b": 6.968, "c": 7.85, "alpha": 107.04, "beta": 93.3, "gamma": 109.71}, "sites": [["Te", "2i", 0.034, 0.0363, 0.2492], ["Te", "2i", 0.2563, 0.6741, 0.9727], ["Te", "2i", 0.3824, 0.6327, 0.4132], ["O", "2i", 0.0251, 0.3487, 0.8869], ["O", "2i", 0.0905, 0.332, 0.2644], ["O", "2i", 0.2585, 0.0039, 0.0766], ["O", "2i", 0.2809, 0.0891, 0.4495], ["O", "2i", 0.382, 0.5144, 0.629], ["O", "2i", 0.4724, 0.6759, 0.1706]], "relaxed_in": "r²SCAN+rVV10", "starting_structure": "a calculated one from the Materials Project"}, "ground_state": {"method": "r²SCAN+rVV10", "program": "dft", "energy_above_hull_meV_per_atom": 31, "magnetic_order": "none"}, "notes_on_the_results": {"notes": ["The field's k-mesh was a little too coarse. So HSE06's response is corrected by two thirds of the change that r²SCAN shows from that mesh to a converged one, since HSE06's electronic permittivity changed by about that share in our tests. Uncorrected, the mean electronic permittivity is 4.54.", "Light that passes straight through the layers has indices of 2.212 and 2.291, which differ by 0.080.", "The remaining notes are on the crystal's structure and ground state.", "The crystal lies 31 meV per atom above another structure of this formula, a measured one (COD 1530871) in space group P4_32_12, whose strongest bonds, judged by their lengths, form a three-dimensional network."]}, "run_times": {"this_property": ["HSE06 single point (18 atoms, 12 k-points): 14 s on 16 vCPUs (AMD EPYC).", "HSE06 DFPT permittivity and Born charges with their ground state (18 atoms, 12 k-points): 11 min on 16 vCPUs (AMD EPYC).", "r²SCAN DFPT permittivity and Born charges with their ground state (18 atoms, 12 k-points): 67 s on 16 vCPUs (AMD EPYC).", "r²SCAN DFPT permittivity and Born charges with their ground state (18 atoms, 48 k-points, further k-points of its own for the field's response): 27 s on 16 vCPUs (AMD EPYC).", "Together these used 3.3 vCPU-hours."]}}